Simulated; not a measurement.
{"formula": "LuAl3C3", "space_group": "P6_3/mmc", "property": "band gap", "method": {"name": "HSE06, without phonons or spin–orbit coupling, but for the values that name the coupling", "program": "dft"}, "values": {"band_gap_eV": 0.7, "gap_type": "indirect", "valence_top_at": "Γ", "conduction_bottom_at": "M", "least_direct_gap_eV": 2.01, "least_direct_gap_at": "M", "band_gap_with_spin_orbit_eV": 0.7}, "structure": {"cell": {"a": 3.388, "c": 17.041}, "sites": [["Lu", "2a", 0, 0, 0], ["Al", "2c", "1/3", "2/3", 0.25], ["Al", "4f", "1/3", "2/3", 0.6323], ["C", "2d", "1/3", "2/3", 0.75], ["C", "4f", "1/3", "2/3", 0.0906]], "relaxed_in": "r²SCAN", "starting_structure": "a calculated one from the Materials Project"}, "ground_state": {"method": "r²SCAN", "program": "dft", "energy_above_hull_meV_per_atom": 0, "band_gap_eV": 0.28, "magnetic_order": "none"}, "notes_on_the_results": {"notes": ["Spin–orbit coupling doesn't change the gap in r²SCAN on this structure, and so is taken not to change HSE06's."], "on_the_method": {"known_error": "In our tests on 27 semiconductors to which it gave under 1 eV, HSE06 missed the measured gap by 0.2 eV on average."}}, "run_times": {"this_property": ["HSE06 single point (14 atoms, 128 k-points): 16 s on 16 vCPUs (AMD EPYC).", "r²SCAN+SOC single point with band energies (14 atoms, 128 k-points, with a search for the band edges over many further k-points): 22 s on 16 vCPUs (Intel Xeon).", "Together these used 10 vCPU-minutes.", "Of these, the runs added for a study of the band edges with spin–orbit coupling (methods run: r²SCAN+SOC) used 5.9 vCPU-minutes.", "A calculation may also rest on runs that weren't added for it."]}}